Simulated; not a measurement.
{"formula": "Ba2MgSnS5", "space_group": "Cmc2_1", "property": "Mössbauer parameters", "of": {"nucleus": "119Sn"}, "method": {"name": "r²SCAN+rVV10", "program": "dft", "known_error": "In our tests its isomer shifts missed 27 measured ones by 0.12 mm/s on average, and its splittings were typically a quarter off, and too large for tin(II)."}, "notes": ["The parameters are for atoms at rest. Velocities are for the γ ray of 23.87 keV. The splitting has the sign of eQVzz, for the excited level's tabulated quadrupole moment Q of −132 mb (Stone, IAEA, INDC(NDS)-0833, 2021).", "The isomer shift is against CaSnO₃ or SnO₂, from the density at the nucleus by a straight line that is fitted to the measured shifts of 27 sites. How well it ranks similar crystals hasn't been tested.", "Spin–orbit coupling is left out, which can move the gradients at and beside Sn. In our tests it moved some heavy elements' by next to nothing, and Bi's in Bi₂Se₃ by over half.", "Where the asymmetry is near 1, the signs and Vzz's axis say little."], "caution": "The crystal's structure or ground state is in some doubt; see the notes after the results.", "values": {"sites": {"Sn": {"isomer_shift_mm_per_s": 1.35, "quadrupole_splitting_mm_per_s": 0.6, "Vzz_1e21_V_per_m2": -6.52, "asymmetry": 0.81, "Vzz_axis": "at 25° to its shortest bond (to S)"}}}, "structure": {"cell": {"a": 3.997, "b": 18.593, "c": 12.55}, "sites": [["Ba", "4a", 0, 0.1267, 0], ["Ba", "4a", 0, 0.133, 0.3701], ["Mg", "4a", 0, 0.2245, 0.65], ["Sn", "4a", 0, 0.4377, 0.2373], ["S", "4a", 0, 0.0397, 0.6259], ["S", "4a", 0, 0.2941, 0.0266], ["S", "4a", 0, 0.3156, 0.2979], ["S", "4a", 0, 0.3535, 0.6817], ["S", "4a", 0, 0.4984, 0.4029]], "relaxed_in": "r²SCAN+rVV10", "starting_structure": "a calculated one from the Alexandria database"}, "ground_state": {"method": "r²SCAN+rVV10", "program": "dft", "energy_above_hull_meV_per_atom": 72, "magnetic_order": "none"}, "notes_on_the_results": {"notes": ["By Löwdin's projections, Sn's valence shell holds 1.17 s and 1.98 p electrons, of which the p orbital along the axis of Vzz holds 0.67 electrons, and the two across it 0.65 each on average. These counts move charge from anions to cations, so they compare only between sites with like neighbours, and to about 0.03 electron. In our tests an imbalance of under 0.2 electron followed the gradient poorly. In a few test crystals an s electron was worth about +3.6 mm/s of shift, and a p electron −0.4.", "The remaining notes are on the crystal's structure and ground state.", "At its size, the gap in r²SCAN+rVV10 is typically 20 to 40% too narrow, by our tests, and can be under half the real one."]}, "run_times": {"this_property": ["r²SCAN+rVV10 single point with electric field gradients (18 atoms, 80 k-points): 16 s on 16 vCPUs (AMD EPYC).", "r²SCAN+rVV10 single point (18 atoms, 80 k-points): 21 s on 16 vCPUs (AMD EPYC).", "Together these used 9.9 vCPU-minutes."]}}